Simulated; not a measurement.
{"formula": "CsNa8B21O36", "space_group": "I-4", "property": "point defect", "of": {"defect": "interstitial O"}, "method": {"name": "r²SCAN supercell at one k-point, searched from several starting structures in PBEsol, corrected for its size, and set against HSE06's band edges", "program": "VASP 6.6.1, with our DFT code for the band edges and the permittivity, and pydefect 0.10.1 for the correction"}, "notes": ["Charges from +2 to −2 were calculated, in a supercell of 132 atoms whose images lie 11.1 Å apart. There, at one mean-value k-point, away from Γ, VASP relaxed 18 defect structures with PBEsol, and then, with r²SCAN, the best at each charge that the defect held. A relaxation stops, often at its first step in the second functional, once it is predicted to gain under 4 meV more in the first or 8 meV in the second, and that gain is counted. One that runs out of steps may have up to 50 meV left. The size correction (after Kumagai and Oba) uses a static permittivity of 7.7 to 8.4 by axis.", "Each charge's spin was chosen at a k-point that splits degenerate levels, and in PBEsol unless another came close there, so a higher one may be the true one. Only its likeliest places were calculated, so a lower one may have been missed. Only the nearest neighbours are listed, so longer bonds may be left out.", "The remaining notes are on the crystal's structure and ground state.", "The gap in r²SCAN is typically 20 to 30% too narrow, by our tests."], "caution": "Some of these results are doubtful; see the notes after them.", "structure": {"cell": {"a": 15.045, "c": 6.599}, "sites": [["Cs", "2a", 0, 0, 0], ["Na", "8g", 0.1025, 0.3925, 0.9528], ["Na", "8g", 0.1734, 0.2119, 0.262], ["B", "2c", 0, 0.5, 0.25], ["B", "8g", 0.0177, 0.7851, 0.4811], ["B", "8g", 0.0463, 0.7374, 0.8413], ["B", "8g", 0.0878, 0.6135, 0.0722], ["B", "8g", 0.1044, 0.2131, 0.7226], ["B", "8g", 0.1182, 0.7688, 0.1728], ["O", "8g", 0.0258, 0.4225, 0.3735], ["O", "8g", 0.0414, 0.8021, 0.2892], ["O", "8g", 0.0501, 0.2436, 0.8709], ["O", "8g", 0.0559, 0.6407, 0.8878], ["O", "8g", 0.0708, 0.1952, 0.5305], ["O", "8g", 0.0722, 0.7503, 0.626], ["O", "8g", 0.1034, 0.7909, 0.9629], ["O", "8g", 0.1286, 0.6708, 0.2031], ["O", "8g", 0.193, 0.2024, 0.7541]], "relaxed_in": "r²SCAN", "starting_structure": "a calculated one from the Open Quantum Materials Database"}, "values": {"stable_charges": null, "transition_levels": null, "formation_energy_with_fermi_level_at_valence_band_top_eV": null, "formation_energy_with_fermi_level_in_mid_gap_eV": null}, "ground_state": {"method": "r²SCAN", "program": "our DFT code", "energy_above_hull_meV_per_atom": 0, "magnetic_order": "none"}, "notes_on_the_results": {"notes": ["The band edges are HSE06's, by our DFT code, 6.6 eV apart. Aligned by the mean electrostatic potential, HSE06's valence-band top lies 0.90 eV below r²SCAN's, and its conduction-band bottom 0.18 eV above r²SCAN's, whose gap is 5.48 eV with the supercell's settings. Unless it is said below, a deep level stays put while those edges move, so its depth changes by that edge's shift.", "The defect's levels aren't settled, since at a charge of +2 and 0 a run didn't finish or didn't settle.", "The study goes on without counting those runs of the defect, so none of the numbers below is settled. As the Fermi level rises through the gap, the defect's charge goes from 0 to −1, then −2. (0/−1) lies 2.13 eV above the valence-band top and 4.43 eV below the conduction-band bottom. (−1/−2) lies 3.00 eV above the valence-band top and 3.55 eV below the conduction-band bottom.", "At a charge of −2, it has 3 B at 1.54 to 1.66 Å, and one Cs atom has moved 0.9 Å towards it. At a charge of −1, with one unpaired electron and 69% of the atoms' spin on two O, it has 2 B at 1.50 to 1.54 Å. At a charge of 0, it has 1 B at 1.44 Å and 1 O at 1.47 Å, and one O atom has moved 1.1 Å off its site.", "Formation energy, not settled: 1.51 eV with the Fermi level in mid-gap (2.93 eV at the valence-band top and −5.05 eV at the conduction-band bottom), under the conditions of growth that favour the defect most, with a chemical potential, counted from the element at 0 K, of −1.10 eV for O, in equilibrium with O₂ gas at 1000 K and 1 bar. Under the conditions that favour it least, it costs 3.24 eV more. Where the energy is below zero, the defect would form until it had moved the Fermi level.", "At a charge of −1 the defect can capture an electron from the conduction-band bottom, which frees 3.55 eV. Its luminescence isn't settled, since its levels aren't, so these numbers are only for information. The atoms then move, by 10.6 amu^½ Å in mass-weighted distance, and give 1.32 eV to phonons, so the emission peaks at 2.23 eV. Of that relaxation, 0.49 eV is the correction for the cell's size, mostly for the ions' polarisation beyond it. The motion and its forces are only those within the cell. By the forces that set off that motion, the phonons' mean energy is 119 meV, and so the Huang–Rhys factor is 11. That makes the band 0.93 eV wide at half its height in the cold, and 0.94 eV at 300 K. The two states' parabolas cross 0.94 eV up, which is the classical barrier to capture without light. Any error in HSE06's gap passes into these energies.", "At a charge of +2 and 0 at least one starting structure didn't settle, or rearranged the whole cell, and is left out."], "on_the_method": {"known_error": "This sort of defect wasn't checked systematically, but donors' levels deeper than 0.1 eV were 0.4 eV from measured ones on average, and anion vacancies' 0.6 eV; formation energies were 0.5 eV off for Schottky and Frenkel pairs, nearly all in halides, and a like calculation of neutral oxygen vacancies was 0.8 eV off."}}, "run_times": {"this_property": ["Our DFT code, r²SCAN single point (66 atoms, 24 k-points): 8 s on 16 vCPUs (AMD EPYC).", "Our DFT code, HSE06 single point (66 atoms, 3×3×3 k-mesh): 4.5 min on 32 vCPUs (Intel Xeon).", "Our DFT code, r²SCAN single point with band energies (66 atoms, 24 k-points, bands at 4 k-points): 14 s on 16 vCPUs (AMD EPYC).", "Our DFT code, r²SCAN DFPT Γ-point phonons, permittivity and Born charges with their ground state (66 atoms, 24 k-points): 1.9 h on 16 vCPUs (AMD EPYC).", "pydefect, finite-size charge corrections, 16 runs: 2 to 4 s each on 4 vCPUs, summing to 41 s.", "Its runs, timed or not, include those on the perfect crystal, and any on an element, but not those behind its hull of competing phases."]}}